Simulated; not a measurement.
{"series": "AlN with 4 X on cation sites and 4 Zr on cation sites, in a cell of 48 formula units, as a film at +3% strain", "what_changes": "the element X", "about": "These values are gathered from the members' own records, and the series may have further members that aren't given here. A pair of members is compared in the methods that have both. The methods disagree on it if two put it in opposite orders, each by more than any stated margin, and it's otherwise too close to tell if one is within that margin. Signs are counted likewise. A percentage is null where the mean size is within the margin. Agreement between methods doesn't show that they're right.", "quantities": [{"quantity": "the wurtzite phase's gap, in eV", "methods_and_checks": ["DFT, from structures that the learned potential PET-MAD proposed. Each semilocal functional has its own relaxations, and any other method is a single point on those of r²SCAN+rVV10. A film is a bulk cell, strained from its own composition's stress-free wurtzite phase. The gap counts a defect's level. The nearest checks against measurements follow. The HSE06 gap, against AlScN, AlBN, AlYN and ZnMgO films: 12% off on 13 values (mark 10%); the changes are 39% off; 7 of 8 go the right way. This missed our marks."], "members": [{"member": "Mg", "r²SCAN+rVV10": 2.76, "r²SCAN": 2.79, "PBEsol": 2.34, "LDA": 2.32, "HSE06": 3.57}, {"member": "Ca", "r²SCAN+rVV10": 2.59, "r²SCAN": 2.6, "PBEsol": 2.21, "LDA": 2.18, "HSE06": 3.41}, {"member": "Zn", "r²SCAN+rVV10": 2.61, "r²SCAN": 2.63, "PBEsol": 2.24, "LDA": 2.22, "HSE06": 3.43}], "agreement": {"margin": 0.03, "all methods": {"on_each_member's_sign": {"agree": 3, "disagree": 0}, "on_each_pair's_order": {"agree": 2, "disagree": 0, "too_close_to_tell": 1}}, "r²SCAN against r²SCAN+rVV10": {"on_each_member's_sign": {"agree": 3, "disagree": 0}, "on_each_pair's_order": {"agree": 2, "disagree": 0, "too_close_to_tell": 1}, "mean_difference": 0.02, "mean_absolute_difference_as_percent_of_the_mean_size": 0.8, "mean_absolute_difference_in_changes_between_members_as_percent_of_their_mean_size": 11.8}, "PBEsol against r²SCAN+rVV10": {"on_each_member's_sign": {"agree": 3, "disagree": 0}, "on_each_pair's_order": {"agree": 2, "disagree": 0, "too_close_to_tell": 1}, "mean_difference": -0.39, "mean_absolute_difference_as_percent_of_the_mean_size": 14.7, "mean_absolute_difference_in_changes_between_members_as_percent_of_their_mean_size": 29.4}, "LDA against r²SCAN+rVV10": {"on_each_member's_sign": {"agree": 3, "disagree": 0}, "on_each_pair's_order": {"agree": 2, "disagree": 0, "too_close_to_tell": 1}, "mean_difference": -0.413, "mean_absolute_difference_as_percent_of_the_mean_size": 15.6, "mean_absolute_difference_in_changes_between_members_as_percent_of_their_mean_size": 29.4}, "HSE06 against r²SCAN+rVV10": {"on_each_member's_sign": {"agree": 3, "disagree": 0}, "on_each_pair's_order": {"agree": 2, "disagree": 0, "too_close_to_tell": 1}, "mean_difference": 0.817, "mean_absolute_difference_as_percent_of_the_mean_size": 30.8, "mean_absolute_difference_in_changes_between_members_as_percent_of_their_mean_size": 5.9}}}, {"quantity": "the barrier to uniform reversal by the layered hexagonal structure, in meV per formula unit", "methods_and_checks": ["DFT, from structures that the learned potential PET-MAD proposed. Each semilocal functional has its own relaxations, and any other method is a single point on those of r²SCAN+rVV10. A film is a bulk cell, strained from its own composition's stress-free wurtzite phase. A barrier is its top over the starting state, so it leaves out the larger climb from any lower structure on the way. Barriers have no measured values. The nearest checks against measurements follow, for r²SCAN+rVV10. The steepest slope of a uniform reversal's energy against its polarisation, in stress-free cells, against alloy films' coercive fields: 4.0 times as large on 9 values (mark 50%). This missed our marks. In clamped AlScN it's 6 times. Films switch by nuclei and moving walls. That slope's relative changes, against those of coercive fields: the changes are 39% off; 12 of 14 go the right way. This met our marks."], "members": [{"member": "Mg", "r²SCAN+rVV10": 136.5, "r²SCAN": 144.6, "PBEsol": 107.7, "LDA": 104.0, "HSE06": 134.3}, {"member": "Ca", "r²SCAN+rVV10": 181.8, "r²SCAN": 190.0, "PBEsol": 144.5, "LDA": 141.2, "HSE06": 179.5}, {"member": "Zn", "r²SCAN+rVV10": 172.6, "r²SCAN": 180.4, "PBEsol": 142.5, "LDA": 142.2, "HSE06": 171.6}], "agreement": {"margin": 2.0, "all methods": {"on_each_member's_sign": {"agree": 3, "disagree": 0}, "on_each_pair's_order": {"agree": 2, "disagree": 0, "too_close_to_tell": 1}}, "r²SCAN against r²SCAN+rVV10": {"on_each_member's_sign": {"agree": 3, "disagree": 0}, "on_each_pair's_order": {"agree": 3, "disagree": 0}, "mean_difference": 8.03, "mean_absolute_difference_as_percent_of_the_mean_size": 4.9, "mean_absolute_difference_in_changes_between_members_as_percent_of_their_mean_size": 0.9}, "PBEsol against r²SCAN+rVV10": {"on_each_member's_sign": {"agree": 3, "disagree": 0}, "on_each_pair's_order": {"agree": 2, "disagree": 0, "too_close_to_tell": 1}, "mean_difference": -32.1, "mean_absolute_difference_as_percent_of_the_mean_size": 19.6, "mean_absolute_difference_in_changes_between_members_as_percent_of_their_mean_size": 18.8}, "LDA against r²SCAN+rVV10": {"on_each_member's_sign": {"agree": 3, "disagree": 0}, "on_each_pair's_order": {"agree": 2, "disagree": 0, "too_close_to_tell": 1}, "mean_difference": -34.5, "mean_absolute_difference_as_percent_of_the_mean_size": 21.1, "mean_absolute_difference_in_changes_between_members_as_percent_of_their_mean_size": 22.5}, "HSE06 against r²SCAN+rVV10": {"on_each_member's_sign": {"agree": 3, "disagree": 0}, "on_each_pair's_order": {"agree": 3, "disagree": 0}, "mean_difference": -1.83, "mean_absolute_difference_as_percent_of_the_mean_size": 1.1, "mean_absolute_difference_in_changes_between_members_as_percent_of_their_mean_size": 2.9}}}, {"quantity": "the barrier on the lowest free path found, in meV per formula unit", "methods_and_checks": ["DFT, from structures that the learned potential PET-MAD proposed. Each semilocal functional has its own relaxations, and any other method is a single point on those of r²SCAN+rVV10. A film is a bulk cell, strained from its own composition's stress-free wurtzite phase. A barrier is its top over the starting state, so it leaves out the larger climb from any lower structure on the way. On a free path the rows of atoms needn't reverse in step, so its barrier depends on the cell's size. The main method is r²SCAN+rVV10. The other methods have only the saddle that is highest in the main one. Barriers have no measured values. The nearest checks against measurements follow, for r²SCAN+rVV10. The steepest slope of a uniform reversal's energy against its polarisation, in stress-free cells, against alloy films' coercive fields: 4.0 times as large on 9 values (mark 50%). This missed our marks. In clamped AlScN it's 6 times. Films switch by nuclei and moving walls. That slope's relative changes, against those of coercive fields: the changes are 39% off; 12 of 14 go the right way. This met our marks."], "members": [{"member": "Mg", "r²SCAN+rVV10": 63.8, "r²SCAN": 62.5, "PBEsol": 60.4, "LDA": 61.4, "HSE06": 62.4}, {"member": "Ca", "r²SCAN+rVV10": 59.2, "r²SCAN": 57.3, "PBEsol": 55.7, "LDA": 57.5, "HSE06": 56.5}, {"member": "Zn", "r²SCAN+rVV10": 67.5, "r²SCAN": 66.1, "PBEsol": 62.9, "LDA": 64.5, "HSE06": 65.8}], "agreement": {"margin": 2.0, "all methods": {"on_each_member's_sign": {"agree": 3, "disagree": 0}, "on_each_pair's_order": {"agree": 3, "disagree": 0}}, "r²SCAN against r²SCAN+rVV10": {"on_each_member's_sign": {"agree": 3, "disagree": 0}, "on_each_pair's_order": {"agree": 3, "disagree": 0}, "mean_difference": -1.53, "mean_absolute_difference_as_percent_of_the_mean_size": 2.4, "mean_absolute_difference_in_changes_between_members_as_percent_of_their_mean_size": 7.2}, "PBEsol against r²SCAN+rVV10": {"on_each_member's_sign": {"agree": 3, "disagree": 0}, "on_each_pair's_order": {"agree": 3, "disagree": 0}, "mean_difference": -3.83, "mean_absolute_difference_as_percent_of_the_mean_size": 6.0, "mean_absolute_difference_in_changes_between_members_as_percent_of_their_mean_size": 14.5}, "LDA against r²SCAN+rVV10": {"on_each_member's_sign": {"agree": 3, "disagree": 0}, "on_each_pair's_order": {"agree": 3, "disagree": 0}, "mean_difference": -2.37, "mean_absolute_difference_as_percent_of_the_mean_size": 3.7, "mean_absolute_difference_in_changes_between_members_as_percent_of_their_mean_size": 15.7}, "HSE06 against r²SCAN+rVV10": {"on_each_member's_sign": {"agree": 3, "disagree": 0}, "on_each_pair's_order": {"agree": 3, "disagree": 0}, "mean_difference": -1.93, "mean_absolute_difference_as_percent_of_the_mean_size": 3.0, "mean_absolute_difference_in_changes_between_members_as_percent_of_their_mean_size": 15.7}}}, {"quantity": "the polarisation that reverses by the layered hexagonal structure, in μC/cm²", "methods_and_checks": ["DFT, from structures that the learned potential PET-MAD proposed. Each semilocal functional has its own relaxations, and any other method is a single point on those of r²SCAN+rVV10. A film is a bulk cell, strained from its own composition's stress-free wurtzite phase. The nearest checks against measurements follow, for r²SCAN+rVV10. The polarisation, against the remanent one of AlScN, AlBN, AlYN, AlGdN, GaScN and ZnMgO films: 7% off on 15 values (mark 10%); the changes are 37% off; 6 of 6 go the right way. This met our marks."], "members": [{"member": "Mg", "r²SCAN+rVV10": 106.9, "r²SCAN": 107.4, "PBEsol": 104.3, "LDA": 105.2}, {"member": "Ca", "r²SCAN+rVV10": 105.5, "r²SCAN": 106.0, "PBEsol": 103.0, "LDA": 103.7}, {"member": "Zn", "r²SCAN+rVV10": 109.7, "r²SCAN": 110.0, "PBEsol": 107.6, "LDA": 108.8}], "agreement": {"margin": 0.3, "all methods": {"on_each_member's_sign": {"agree": 3, "disagree": 0}, "on_each_pair's_order": {"agree": 3, "disagree": 0}}, "r²SCAN against r²SCAN+rVV10": {"on_each_member's_sign": {"agree": 3, "disagree": 0}, "on_each_pair's_order": {"agree": 3, "disagree": 0}, "mean_difference": 0.433, "mean_absolute_difference_as_percent_of_the_mean_size": 0.4, "mean_absolute_difference_in_changes_between_members_as_percent_of_their_mean_size": 4.8}, "PBEsol against r²SCAN+rVV10": {"on_each_member's_sign": {"agree": 3, "disagree": 0}, "on_each_pair's_order": {"agree": 3, "disagree": 0}, "mean_difference": -2.4, "mean_absolute_difference_as_percent_of_the_mean_size": 2.2, "mean_absolute_difference_in_changes_between_members_as_percent_of_their_mean_size": 11.9}, "LDA against r²SCAN+rVV10": {"on_each_member's_sign": {"agree": 3, "disagree": 0}, "on_each_pair's_order": {"agree": 3, "disagree": 0}, "mean_difference": -1.47, "mean_absolute_difference_as_percent_of_the_mean_size": 1.4, "mean_absolute_difference_in_changes_between_members_as_percent_of_their_mean_size": 21.4}}}]}